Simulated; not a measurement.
{"step": "SiI3CH2CHCH2* → SiI2CH2CHCH2* + I*", "face": "CoSi₂(111)", "about": "Part of a network of reactions for the thermal atomic layer deposition of CoSi2 on itself. The slab was cut from the crystal at rev-vdW-DF2's lattice (a = 5.349 Å), and is 10.7 Å thick, with its lowest 50% of atoms held and Si outermost. In rev-vdW-DF2 it had the lowest surface energy of 18 endings of 9 low-index faces that aren't polar, each in its smallest cell, at chemical potentials midway between those of the film's equilibria with its two neighbouring solids. In rev-vdW-DF2's tests of this slab with Cl, CO and an adatom, a finer k-mesh than the energies' moved an energy of adsorption by up to 0.02 eV (1.6%), a wider cell (where the site was the same) by 0.01 eV (1.2%), and more held layers by 0.09 eV (7.5%), where the percentages are of those energies' mean size.", "method": "Plane-wave PAW DFT in our DFT code. rev-vdW-DF2 made the structures and vibrations, from starts that learned potentials proposed, and r²SCAN+rVV10, optB88-vdW and RPBE are single points on those structures. optB88-vdW is close kin to rev-vdW-DF2, so their agreement shows little, and RPBE has no dispersion, so it binds large fragments too weakly. A star marks what is adsorbed. Each fragment is alone in its cell on a clean face, where a film that grows is crowded and rough. Energies are electronic, with no zero-point energy unless they say so. The slab is Co36Si72, with its lowest 54 atoms held, in a cell of 1.12 nm² by 30 Å, with a dipole correction. Its k-mesh is 2×2 shifted for structures and 3×3 shifted for energies, which are extrapolated from a Gaussian smearing of 0.2 eV. Each energy had a search for lower electronic states. rev-vdW-DF2's also tested for a magnet, and the other methods have spin only where it found one. Wavenumbers are with the slab held still, so by the reduced mass the stretch of a bond to one of its atoms is too low, by up to about half where that atom is much the lighter. Reactants and products are each at their lowest found, and apart, from runs that aren't among those timed here. For a metal complex that any cycle doses, a whole silane, H2, O2, O3 and N2O, that is only among the forms in which it lands from the gas. Free molecules and solids were relaxed in rev-vdW-DF2 too, in cells and meshes of their own, and each method has one cutoff for them and the slab. Atoms count as bonded within 1.22 times the sum of their covalent radii plus 0.1 Å, and hollows of different stacking aren't told apart.", "search": "The learned potential PET-MAD began 18 scans and 40 guesses with the bonds half made, and refined the lowest, which it also tried at 24 other places. Another learned potential climbed from 32 copies of the lowest tops. DFT tried 3 of the lowest paths, and a lower one may exist. Moves between sites and conformers are taken to be faster than the step. One calculator jumped between all these structures, which is the likely cause of any warning on its trajectory's energy.", "known_errors": ["Against 15 barriers of small molecules on Ru, Rh, Ir and NiAl, derived from measurements (three are those of functionals that match molecular beams, one of them RPBE), the mean absolute error was 0.41 eV (46% of the mean size) in rev-vdW-DF2, 0.50 (55%) in r²SCAN+rVV10, 0.35 (39%) in optB88-vdW and 0.16 (18%) in RPBE. On average rev-vdW-DF2 put the 7 from the gas 0.56 eV (77%) too low, the 5 splittings on the surface 0.29 eV (31%) too low and the 3 recombinations 0.28 eV (22%) too high. In rev-vdW-DF2, 29 differences between them of over 0.2 eV (0.87 on average) were 58% off, and 86% had the right sign. So rev-vdW-DF2 missed our pass mark (0.2 eV and 25%, with differences under 50% off and 85% right in sign). RPBE met it. Trends between faces are barely tested. No measured case had a halogen, a precursor or a large ligand, or was on Mo or a silicide.", "A random 162 steps were searched again on PET-MAD alone, about three times as hard and from another seed. In rev-vdW-DF2 its top was over 0.1 eV lower (about 14% of a typical barrier) in 24, and that much higher in 11. Only 10 of the lower ones were converged saddles that lead to the products, and those were at most 0.5 eV lower.", "As a test of the program alone, VASP made r²SCAN+rVV10 single points on the same structures for 1099 steps of smaller fragments without spin. Its barriers differed from our DFT code's by a mean 0.004 eV (0.6% of their mean size), and by at most 0.03."], "outcome": "The top is a saddle that was converged on DFT's forces, with a negative curvature along its mode. DFT relaxations from its two sides gave the structures before and after it. Those could stop at 0.05 eV/Å, so either may be a shelf and no true minimum.", "top_above_the_reactants_eV": {"rev-vdW-DF2": 0.49, "r²SCAN+rVV10": 0.52, "optB88-vdW": 0.54, "RPBE": 0.88, "range": "0.39 eV, 64% of their mean size (0.05 eV without RPBE)"}, "top_above_the_free_molecule_eV": {"rev-vdW-DF2": -0.45, "r²SCAN+rVV10": -0.72, "optB88-vdW": -0.36, "RPBE": 1.28, "range": "2.00 eV, 285% of their mean size (0.36 eV without RPBE)", "signs": "differ, but only by RPBE's"}, "reaction_energy_eV": {"rev-vdW-DF2": -1.53, "r²SCAN+rVV10": -1.75, "optB88-vdW": -1.35, "RPBE": -0.96, "range": "0.79 eV, 57% of their mean size (0.40 eV without RPBE)", "signs": "agree"}, "rates": {"about": "By transition-state theory, at kT/h over the highest in free energy of the top and the two sides, with no tunnelling, diffusion or count of equivalent paths. Where two fragments meet, a constant is per site, and is to be multiplied by both coverages. The adsorbate's atoms vibrate harmonically on a rigid slab, with imaginary modes and those under 50 cm⁻¹ raised to that, which understates the entropy of what is loosely bound.", "°C": [200, 300, 400], "forward": {"rev-vdW-DF2_zero_point_change_to_the_top_eV": -0.03, "rev-vdW-DF2_prefactor_over_the_top_at_300_°C_per_s": "3.1e+12", "log10_rate_constant_per_s": {"rev-vdW-DF2": [7.6, 8.5, 9.1], "r²SCAN+rVV10": [7.2, 8.2, 8.8], "optB88-vdW": [7.0, 8.0, 8.7], "RPBE": [3.4, 5.0, 6.2], "range": [4.2, 3.5, 2.9], "range_without_RPBE": [0.6, 0.5, 0.4]}}, "backward": {"rev-vdW-DF2_zero_point_change_to_the_top_eV": -0.02, "rev-vdW-DF2_prefactor_over_the_top_at_300_°C_per_s": "2.8e+12", "log10_rate_constant_per_s": {"rev-vdW-DF2": [-8.9, -5.1, -2.5], "r²SCAN+rVV10": [-11.6, -7.4, -4.4], "optB88-vdW": [-7.5, -4.0, -1.6], "RPBE": [-7.0, -3.6, -1.2], "range": [4.6, 3.8, 3.2], "range_without_RPBE": [4.1, 3.4, 2.8]}}, "from_the_gas": {"about": "Of an ideal gas that is trapped at every collision, and then either leaves or takes this step, on 15 sites a nm².", "collisions_per_site_and_s_at_10_Pa": [3800.0, 3500.0, 3200.0], "log10_chance_per_collision": {"rev-vdW-DF2": [-2.8, -3.6, -4.1], "r²SCAN+rVV10": [-0.3, -1.2, -2.1], "optB88-vdW": [-3.9, -4.4, -4.8], "RPBE": [-21.3, -18.8, -17.0], "range": [21.0, 17.6, 14.9], "range_without_RPBE": [3.6, 3.2, 2.7]}}}, "in_rev-vdW-DF2": {"apart": {"SiI3CH2CHCH2*": "C to 1 Co and 1 Si (×2)", "SiI2CH2CHCH2*": "C to 1 Co and 1 Si (×2); Si to 1 Co and 2 Si", "I*": "I to 1 Co and 1 Si"}, "along_the_path": {"before": {"eV_against_the_top_on_the_structures_mesh": -0.04, "parting_Si9–I12_Å": 2.67, "bonded": "C to 1 Co and 1 Si; C to 1 Si; I to 1 Co and 2 Si"}, "top": {"eV_against_the_top_on_the_structures_mesh": 0.0, "parting_Si9–I12_Å": 2.83, "bonded": "C to 1 Co and 1 Si; C to 1 Si; I to 1 Co and 2 Si"}, "after": {"eV_against_the_top_on_the_structures_mesh": -1.03, "parting_Si9–I12_Å": 3.69, "bonded": "C to 1 Co and 1 Si; C to 1 Si; Si to 1 Si; I to 1 Si; I to 1 Co and 1 Si"}}, "at_the_top": {"bonds_to_the_slab_Å": {"C1–Co(s)": [2.18], "C1–Si(s)": [2.21], "C4–Si(s)": [1.94], "I12–Co(s)": [2.62], "I12–Si(s)": [2.87, 3.05]}, "own_bonds_Å": {"C1–C4": 1.55, "C4–C6": 1.53, "C6–Si9": 1.93, "Si9–I10": 2.49, "Si9–I11": 2.52, "Si9–I12": 2.83}, "bader_charge_e": -1.0, "bader_charges_e": {"C1": -0.41, "C4": -0.53, "C6": -0.64, "Si9": 1.49, "I10": -0.41, "I11": -0.45, "I12": -0.17}, "work_function_eV": {"clean": 5.15, "with_it": 4.83}, "d_band_centre_of_the_bonded_atoms_when_clean_eV": -1.26, "largest_move_of_a_slab_atom_Å": 0.17, "wavenumbers_cm-1": "35i 22 25 42 49 55 62 92 116 126 167 194 246 290 327 352 467 494 593 652 723 834 999 1012 1063 1077 1156 1170 1243 1363 1369 2833 2892 2912 2965 2966", "structure_Å": "C1 0.00 0.00 1.48; H2 1.00 -0.09 1.95; H3 -0.61 -0.78 1.97; C4 -0.51 1.44 1.76; H5 -1.60 1.36 1.97; C6 0.13 2.14 2.95; H7 -0.12 1.60 3.88; H8 -0.26 3.17 3.05; Si9 2.04 2.33 3.11; I10 2.78 4.71 3.23; I11 2.53 1.49 5.44; I12 3.74 0.33 2.05; Co(s) -0.57 0.10 -0.63; Si(s) 1.28 -0.95 -0.05; Si(s) -0.55 2.39 0.06; Co(s) 3.22 0.18 -0.51; Si(s) 5.23 -0.98 -0.02; Si(s) 3.24 2.48 -0.05"}}, "notes": ["SiI3CH2CHCH2* is taken as it lands from the gas, with no full bond from its Si to the slab. A form with one may be much lower, and may be the one in which it lands on another face.", "In RPBE the reactant lies above the free molecule at this structure, so that method's rates here mean little."], "run_times": ["a search for a fragment's poses with the learned potential PET-MAD (120 atoms): 1,133 s on 16 vCPUs (AMD EPYC).", "a search for a step's saddles with the learned potential PET-MAD (120 atoms): 1,596 s on 16 vCPUs (AMD EPYC).", "rev-vdW-DF2 search for a saddle and its ends in our DFT code, with the learned potential PET-MAD choosing the steps, 2 runs (120 atoms): 739 to 942 s each on 16 vCPUs (AMD EPYC, Intel Xeon).", "rev-vdW-DF2 relaxation of a slab in our DFT code (108 atoms): 32 s on 16 vCPUs (AMD EPYC).", "rev-vdW-DF2 single point on a slab in our DFT code, with a search for lower electronic states, 3 runs (108 to 120 atoms): 27 to 418 s each on 16 vCPUs (AMD EPYC).", "r²SCAN+rVV10 single point on a slab in our DFT code, with a search for lower electronic states, 2 runs (108 to 120 atoms): 159 to 203 s each on 16 vCPUs (AMD EPYC).", "optB88-vdW single point on a slab in our DFT code, with a search for lower electronic states, 2 runs (108 to 120 atoms): 43 to 53 s each on 16 vCPUs (AMD EPYC).", "RPBE single point on a slab in our DFT code, with a search for lower electronic states, 2 runs (108 to 120 atoms): 38 to 55 s each on 16 vCPUs (AMD EPYC).", "searches for saddles and their ends with a learned potential, and not DFT (120 atoms): 23 s on one shared H100.", "rev-vdW-DF2 force constants of an adsorbate by finite differences in our DFT code, 2 runs (120 atoms): 587 to 697 s each on 16 vCPUs (AMD EPYC)."]}